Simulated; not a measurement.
{"formula": "Ba2Mg9Al3", "space_group": "C2/c", "property": "orbital make-up of the electronic states", "method": {"name": "r²SCAN, with Löwdin's projections of the states", "program": "our DFT code", "known_error": "In our tests on 61 crystals, our DFT code and VASP agreed within 0.05 eV on a centre and 1 point on a share nine times in ten, but another choice of orbitals often changes a share by 10 to 60% of itself, and typically moves a centre by 0.1 eV, or by 0.3 for an early metal's d and 0.7 for a metal's p."}, "notes": ["Our DFT code projects the states on free atoms' orbitals, made orthogonal by Löwdin's method, and our own script averages over energy, so counts and shares are approximate.", "A shell's centre is the mean energy of the middle 80% of its filled states, over all its element's atoms, and its marks are the means around their 10% and 90% points. Its count includes its share of the bonds, so a formally empty shell has one too.", "Energies are from the Fermi level, and states are counted down to −17 eV. A shell may have gaps between its marks, so its centre is a mean and needn't be a level. Weight in a distant band can pull a mark far out, and the centre too.", "Densities of states are of both spins, and are converged to about 5%, except beside narrow peaks and in dips. Those at the Fermi level are averaged over about 0.1 eV, so beside a steep edge they take in its tail.", "The empty d shell of Ba is projected on for the shares, and not for the counts.", "The d shell of Ba is wide enough to take in part of the neighbours' states, so its weight at the Fermi level can be too high.", "These states are calculated without spin–orbit coupling, which would split Ba 5p."], "caution": "Some of these results are doubtful; see the notes after them.", "values": {"filled_shells": {"Ba 5p": {"electrons_per_atom": 6.0, "centre_eV": -13.8, "lower_mark_eV": -13.9, "upper_mark_eV": -13.7}, "Al 3p": {"electrons_per_atom": 3.8, "centre_eV": -1.89, "lower_mark_eV": -4.0, "upper_mark_eV": -0.5}}, "states_at_the_fermi_level_per_eV_per_atom": 0.33, "mean_states_per_eV_per_atom_in_ranges_from_the_fermi_level": {"−1.5 to 0 eV": 0.49, "−0.3 to 0 eV": 0.38, "0 to 0.3 eV": 0.23, "0 to 1.5 eV": 0.42}, "shares_at_the_fermi_level_percent": {"Ba 5d": 31, "Al 3p": 23, "the rest": 46}, "states_at_the_fermi_level_per_eV_per_atom_of_its_element": {"Ba 5d": 0.72, "Al 3p": 0.35}}, "structure": {"cell": {"a": 15.304, "b": 8.751, "c": 11.674, "beta": 115.51}, "sites": [["Ba", "8f", 0.1686, 0.0854, 0.2456], ["Mg", "4e", 0, 0.377, 0.25], ["Mg", "8f", 0.0561, 0.0937, 0.9143], ["Mg", "8f", 0.0932, 0.4185, 0.0368], ["Mg", "8f", 0.0986, 0.326, 0.7424], ["Mg", "8f", 0.2193, 0.4205, 0.4257], ["Al", "4c", 0.25, 0.25, 0], ["Al", "8f", 0.0887, 0.2316, 0.4988]], "relaxed_in": "r²SCAN", "starting_structure": "a calculated one from the Alexandria database"}, "ground_state": {"method": "r²SCAN", "program": "our DFT code", "energy_above_hull_meV_per_atom": 20, "magnetic_order": "none"}, "notes_on_the_results": {"notes": ["Within 1.5 eV of the Fermi level the density of states, per eV and atom and averaged over about 0.1 eV, is highest (0.61) at +1.40 eV. Within 1.5 eV of the Fermi level it is lowest (0.18) at +0.25 eV.", "The rest of the states lies in shells that aren't named, such as most elements' outer s, or in no orbital, as between the atoms. At the Fermi level it is so large that the named shells are a poor description. Most metals' empty p shells aren't projected on, so their neighbours' counts and shares take in part of that weight."]}, "run_times": {"this_property": ["Our DFT code, r²SCAN single point with density of states, 2 runs (28 atoms, 100 k-points, 700-point k-mesh for the density of states): 2.3 to 2.4 min each on 16 vCPUs (AMD EPYC).", "Of these, the runs added for the analysis of the shells (methods run: r²SCAN) used 37 vCPU-minutes.", "Of these, the runs added for the analysis of the Fermi level (methods run: r²SCAN) used 39 vCPU-minutes.", "A calculation may also rest on runs that weren't added for it."]}}